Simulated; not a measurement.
{"material": "rutile TiO₂ with 2 La for Ti and 2 F for O in 8 formula units, in the lowest arrangement found, stress-free", "wanted": "its energy against competing phases", "series": ["rutile TiO₂ with 2 M for Ti and 2 F for O in 8 formula units, in the lowest arrangement found, stress-free: M changes", "rutile TiO₂ with 2 La for Ti in 8 formula units, made neutral, in the lowest arrangement found, stress-free: what makes it neutral changes", "rutile TiO₂ with n times 1 La for Ti and 1 F for O, in the lowest arrangement found, stress-free: the share changes"], "method": "Plane-wave PAW DFT in VASP 6.6.1 (a patched build, r10 and r13), at 0 K and without spin, in a neutral periodic cell, Ti₆La₂O₁₄F₂. It has a cutoff of 600 eV, mostly the GW potentials, a correction for Pulay stress, and 16 k-points, moved a quarter of a step off Γ. The learned potential PET-MAD relaxed all 96 distinct arrangements of the added and missing atoms. It then searched for distortions from 222 shaken starts, and PBEsol relaxed its lowest 7 minima and went on from the lowest. The arrangements had two searches, of which the second and longer favoured symmetric ones, and replaced the first only if PBEsol put it 3 meV per formula unit lower. Each functional relaxed the atoms and the lattice itself, and went on downhill wherever a vibration at Γ was unstable, alone or with a strain, whose stiffness was taken from the learned potential. So only distortions with this cell's period were tried. PBEsol had put another form of the rutile cell, with 2.3% less volume, within 12 meV per formula unit of its own, so r²SCAN+rVV10 and the LDA then relaxed it too. Since the functionals then had different forms of the rutile cell, r²SCAN+rVV10, PBEsol and the LDA each relaxed another functional's form too. That gave no minimum of this phase over 0.5 meV per formula unit below the one that each functional already had, which may be such a form itself. Each functional's values are for the lowest minimum of this phase that it reached, to within 0.5 meV per formula unit, and any force constants that it takes from PBEsol are for PBEsol's own relaxation of that form or of its start. Each other phase has its own search and relaxations, in a cell and on a k-mesh of its own. The α-PbO₂-type cell had no test of its vibrations in DFT. HSE06's energies are for the r²SCAN+rVV10 structures, as PBEsol's on a fine k-mesh plus the hybrid's change from it on a coarse one. For the rutile cell it has the lower of two: on the form that r²SCAN+rVV10 kept, and on that functional's relaxation of the one that PBEsol had chosen.", "definitions": "A formula unit is that of the undoped host, TiO₂, with its share of any added or missing atoms. Energies have no zero-point or thermal part, and no surfaces. A cell's framework is the bonds of the cations on Ti's sites, up to 1.3 times each one's mean length. The cell counts as its phase while it keeps most of the ideal framework's bonds, gains few others, and keeps roughly its shape, so it may be tilted, distorted, or rebuilt around a dopant. Coordinations are Hoppe's effective ones.", "known_errors": ["Against measurements, where the first method is judged by marks that were set beforehand.", "The enthalpy from undoped rutile to anatase, brookite and α-PbO₂-type TiO₂, in r²SCAN+rVV10, PBEsol, the LDA and HSE06: 3 changes are off by 169%, 287%, 240% and 305% of their mean size (mark 50%); the sign is right in 0, 0, 0 and 0 of 3 (mark 100%). That misses.", "Every method here puts undoped anatase, brookite and α-PbO₂-type TiO₂ below rutile, though all three are measured to lie above it.", "In four cases, finer k-meshes moved these energies by up to 1.5 meV per formula unit (6% of that difference), and HSE06's by up to 4 meV (1% of that one).", "A doped cell is one arrangement, and not an average over them. So the arrangement, and the cell's shape, can decide the sign of a change, and of a trend with the share.", "The learned potential slightly favours polar forms. Of the first 135 cells that were searched again from another seed, two ended lower, by 1 and 4 meV per formula unit. "], "doubts": ["Some of these results are doubtful; see the notes after them."], "the anatase phase's energy over the rutile one's, in meV per formula unit": {"r²SCAN+rVV10": -168.5, "PBEsol": -157.4, "LDA": -180.7, "HSE06": -170.3, "methods_agree_on_the_sign": "yes"}, "the α-PbO₂-type phase's energy over the rutile one's, in meV per formula unit": {"r²SCAN+rVV10": -227.6, "PBEsol": -170.4, "LDA": -226.3, "HSE06": -146.8, "methods_agree_on_the_sign": "yes"}, "changes": {"from": "rutile TiO₂, stress-free", "the anatase phase's energy over the rutile one's, in meV per formula unit": {"r²SCAN+rVV10": -164.2, "PBEsol": -94.6, "LDA": -146.1, "HSE06": -79.0, "methods_agree_on_the_sign": "yes"}, "the α-PbO₂-type phase's energy over the rutile one's, in meV per formula unit": {"r²SCAN+rVV10": -201.0, "PBEsol": -148.0, "LDA": -197.8, "HSE06": -140.6, "methods_agree_on_the_sign": "yes"}}, "each_phase_in_r²SCAN+rVV10": {"rutile": {"space_group": "P1", "a_b_c_A": [4.821, 5.039, 3.182], "volume_per_formula_unit_A3": 37.94, "mean_bond_A_and_coordination": {"La": [2.44, 6.8], "Ti": [1.892, 4.8]}, "framework's_bonds": {"ideal": 48, "lost": 4, "new": 4}, "largest_shift_from_an_ideal_site_A": 0.91, "HSE06_gap_eV": 4.27}, "anatase": {"space_group": "P-1", "a_b_c_A": [3.779, 3.741, 11.052], "volume_per_formula_unit_A3": 38.65, "mean_bond_A_and_coordination": {"Ti": [1.906, 5.3], "La": [2.442, 6.8]}, "framework's_bonds": {"ideal": 48, "lost": 2, "new": 2}, "largest_shift_from_an_ideal_site_A": 1.14, "HSE06_gap_eV": 4.03}, "α-PbO₂-type": {"space_group": "P-1", "a_b_c_A": [4.749, 5.741, 5.173], "volume_per_formula_unit_A3": 35.14, "mean_bond_A_and_coordination": {"Ti": [1.929, 5.2], "La": [2.455, 7.5]}, "framework's_bonds": {"ideal": 48, "lost": 0, "new": 4}, "largest_shift_from_an_ideal_site_A": 0.69, "HSE06_gap_eV": 4.38}}, "notes_on_the_results": {"doubts": ["The rutile cell ends in another form in r²SCAN+rVV10 than in PBEsol and the LDA, so their values are for different structures, in which some distances differ by about 0.9 Å or more, even at one volume.", "The rutile cell is partly rebuilt, since in r²SCAN+rVV10 its framework has 4 bonds that the ideal phase lacks.", "The rutile cell is partly rebuilt, since in PBEsol and the LDA its framework has 2 bonds that the ideal phase lacks.", "The anatase cell is partly rebuilt, since its framework has 2 bonds that the ideal phase lacks.", "The α-PbO₂-type cell is partly rebuilt, since its framework has 4 bonds that the ideal phase lacks.", "HSE06's energy for the rutile cell isn't for the form that r²SCAN+rVV10 kept, but for another of that functional's relaxed forms, which HSE06 puts 22 meV per formula unit lower."]}, "run_times": ["a search with the learned potential PET-MAD, 3 runs (24 atoms): 269 to 399 s each on 16 vCPUs (AMD EPYC).", "a search with the learned potential PET-MAD, 3 runs (24 atoms): 179 to 322 s each on 32 vCPUs (AMD EPYC, Intel Xeon).", "PBEsol relaxation in VASP, 19 runs (24 atoms): 97 to 787 s each on 16 vCPUs (AMD EPYC, Intel Xeon).", "PBEsol forces on displaced atoms in VASP, 27 runs (24 atoms): 729 to 1,881 s each on 16 vCPUs (AMD EPYC, Intel Xeon).", "r²SCAN+rVV10 relaxation in VASP, 8 runs (24 atoms): 475 to 1,687 s each on 16 vCPUs (AMD EPYC, Intel Xeon).", "PBEsol permittivity and Born charges by perturbation theory in VASP, 4 runs (24 atoms): 804 to 2,073 s each on 16 vCPUs (AMD EPYC).", "r²SCAN+rVV10 forces on displaced atoms in VASP, 22 runs (24 atoms): 659 to 1,772 s each on 16 vCPUs (AMD EPYC, Intel Xeon).", "LDA relaxation in VASP, 5 runs (24 atoms): 171 to 657 s each on 16 vCPUs (AMD EPYC, Intel Xeon).", "LDA forces on displaced atoms in VASP, 6 runs (24 atoms): 232 to 1,478 s each on 16 vCPUs (AMD EPYC).", "r²SCAN+rVV10 relaxation under constant forces in VASP, 2 runs (24 atoms): 1,372 to 1,418 s each on 16 vCPUs (AMD EPYC, Intel Xeon).", "r²SCAN+rVV10 levels on a fine mesh in VASP (24 atoms): 506 s on 16 vCPUs (Intel Xeon).", "PBEsol relaxation under constant forces in VASP, 2 runs (24 atoms): 397 to 404 s each on 16 vCPUs (AMD EPYC).", "PBEsol levels on a fine mesh in VASP, 5 runs (24 atoms): 228 to 438 s each on 16 vCPUs (AMD EPYC, Intel Xeon).", "LDA permittivity and Born charges by perturbation theory in VASP (24 atoms): 1,648 s on 16 vCPUs (AMD EPYC).", "LDA relaxation under constant forces in VASP, 2 runs (24 atoms): 426 to 427 s each on 16 vCPUs (AMD EPYC).", "LDA levels on a fine mesh in VASP (24 atoms): 356 s on 16 vCPUs (AMD EPYC).", "HSE06 single point in VASP, 4 runs (24 atoms): 556 to 983 s each on 32 vCPUs (AMD EPYC).", "dielectric-dependent hybrid single point in VASP (24 atoms): 719 s on 32 vCPUs (AMD EPYC)."]}